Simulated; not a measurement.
{"formula": "KAuSe", "space_group": "Cmcm", "property": "point defect", "of": {"defect": "Se vacancy"}, "method": {"name": "DD-RSH-CAM supercell at one k-point, with the atoms held where r²SCAN+rVV10 left them after a search in PBEsol, and corrected for its size", "program": "VASP 6.6.1, with our DFT code for the band gap and the permittivities, and pydefect 0.10.1 for the correction", "known_error": "Seven anion vacancies' levels were 0.2 eV from measured ones on average."}, "notes": ["Charges from +2 to 0 were calculated, in a supercell of 48 atoms whose images lie 12.3 Å apart. There, at one mean-value k-point, away from Γ, VASP relaxed six defect structures with PBEsol, and then, with r²SCAN+rVV10, the best at each charge that the defect held. A relaxation stops, often at its first step in the second functional, once it is predicted to gain under 4 meV more in the first or 8 meV in the second, and that gain is counted. One that runs out of steps may have up to 50 meV left. The size correction (after Kumagai and Oba) uses a static permittivity of 5.5 to 10.7 by axis.", "The remaining notes are on the crystal's structure and ground state.", "The gap in r²SCAN+rVV10 is typically 20 to 30% too narrow, by our tests.", "With spin–orbit coupling a gap in r²SCAN+rVV10 is usually too narrow, so it needn't be nearer the real one than the gap without."], "caution": "Some of these results are doubtful; see the notes after them.", "structure": {"cell": {"a": 6.413, "b": 8.099, "c": 6.593}, "sites": [["K", "4c", 0, 0.3641, 0.25], ["Au", "4a", 0, 0, 0], ["Se", "4c", 0, 0.7785, 0.25]], "relaxed_in": "r²SCAN+rVV10", "starting_structure": "a measured one from the Crystallography Open Database"}, "values": {"host_band_gap_eV": 3.5, "stable_charges": [1, 0], "further_charges_may_be_stable": true, "transition_levels": [{"charges": "+1/0", "above_valence_band_eV": 0.32, "below_conduction_band_eV": 3.18}]}, "ground_state": {"method": "r²SCAN+rVV10", "program": "our DFT code", "energy_above_hull_meV_per_atom": 0, "magnetic_order": "none"}, "notes_on_the_results": {"notes": ["VASP then ran DD-RSH-CAM on three of the defect's structures and on the perfect cell, with the atoms held. Those are the states that were stable in r²SCAN or might become so, and the hybrid hasn't tested any other charge. The valence-band top is the perfect cell's highest level, moved by r²SCAN's step from its k-point to the true top, and the gap of 3.5 eV is DD-RSH-CAM's by our DFT code. These values leave out spin–orbit coupling, which narrows the ground state's gap by 0.12 eV. DD-RSH-CAM's share of exact exchange falls from 100% at short range to 21% at long range, which is the inverse of the crystal's electronic permittivity, and is half way between at 0.4 Å. Where a band edge is made of d levels whose shell isn't full, DD-RSH-CAM's gap can be far too wide: by 1 to 3 eV in the monoxides from MnO to NiO (Liu et al., 2020, J. Phys.: Condens. Matter 32, 015502). In our tests it is 0.7 eV too wide in TiO₂, whose shell is empty, and in LiCoO₂, whose cobalt has no moment, it is 6.5 eV where HSE06 gives 4.2.", "As the Fermi level rises through the gap, the defect's charge goes from +1 to 0. (+1/0) lies 0.32 eV above the valence-band top and 3.18 eV below the conduction-band bottom. No negative state was found to be stable in the gap.", "Counting from the valence-band top, the study from r²SCAN+rVV10's energies, in HSE06's gap of 2.7 eV, has no level in the gap.", "At a charge of +1, with one unpaired electron and 73% of the atoms' spin on two Se and two Au, its 2 nearest Au (at first 2.44 Å away) move about 0.1 Å inwards. At a charge of 0, its 2 nearest Au (at first 2.44 Å away) move about 0.15 Å inwards.", "At a charge of +1, DD-RSH-CAM leaves a force of 0.9 eV/Å, net of any in the perfect cell, on an atom, so that state might gain up to some tenths of an eV by relaxing.", "No run was made at a negative charge, since the search stops where PBEsol shows no level of the defect's own for more electrons, so such a state isn't ruled out."]}, "run_times": {"this_property": ["Our DFT code, r²SCAN DFPT permittivity and Born charges with their ground state (6 atoms, 108 k-points, further k-points of its own for the field's response): 12 s on 16 vCPUs (AMD EPYC).", "Our DFT code, RPA@r²SCAN dielectric matrix at one q-point with its ground state (6 atoms, 4 k-points, 714 empty bands, 150 eV screening cutoff): 13 s on 16 vCPUs (AMD EPYC).", "Our DFT code, DD-RSH-CAM single point (6 atoms, 64 k-points): 36 s on 16 vCPUs (AMD EPYC).", "Our DFT code, DD-RSH-CAM's screened stand-in single point with band energies (6 atoms, 64 k-points, bands at 3 k-points): 65 s on 16 vCPUs (AMD EPYC).", "Our DFT code, r²SCAN single point, 2 runs (6 atoms): 7 s (60 k-points) and 9 s (216 k-points) on 4 vCPUs (AMD EPYC).", "Our DFT code, r²SCAN single point with band energies, 3 runs (6 atoms, 60 k-points): from 7 s (bands at 16 k-points) to 11 s (bands at 76 k-points) on 4 vCPUs (AMD EPYC), summing to 26 s.", "Our DFT code, HSE06 single point with band energies (6 atoms, 64 k-points, bands at 3 k-points): 45 s on 16 vCPUs (AMD EPYC).", "Our DFT code, r²SCAN single point with band energies (6 atoms, 180 k-points, bands at 4 k-points): 11 s on 4 vCPUs (AMD EPYC).", "Our DFT code, r²SCAN DFPT Γ-point phonons, permittivity and Born charges with their ground state (6 atoms, 108 k-points, further k-points of its own for the field's response): 31 s on 16 vCPUs (AMD EPYC).", "pydefect, finite-size charge corrections, 7 runs: 2 s each on 4 vCPUs, summing to 14 s.", "Its runs, timed or not, include those on the perfect crystal, and the semilocal search for the defect's structures."]}}